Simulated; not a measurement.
{"formula": "MgCoRuSi", "space_group": "F-43m", "property": "magnetic ground state among collinear orders", "method": {"name": "r²SCAN", "program": "dft", "known_error": "On metals of V to Ni other than oxides and halides in our tests, it told rightly whether a magnet has a net moment or is an antiferromagnet in 82 of 96, made strong magnets' net moments 14% too large on average, and gave moments to 13 of 22 that have no magnetic order. Its competing phases and elements may have used any of our builds. Put on one zero, their energies agreed within 0.13 meV per atom in nine of ten, but about one magnetic run in fifty ended in another state."}, "notes": ["The moments are spins alone, and a site's is that within a sphere whose radius is about 0.4 of its atom's shortest bond.", "r²SCAN puts the magnetic metals Cr, Fe and Co too low in energy beside many of their compounds, so one that has been made can seem unstable, most of all where that element is among its competing phases.", "Plain r²SCAN's moments in the antiferromagnetic metals that we tested were about right where the measured ones are large, but 1 to 2 μB too high where those are about 2 μB or less. Plain r²SCAN also gives moments, small or large, to many metals that have no magnetic order."], "caution": "Some of these results are doubtful; see the notes after them.", "structure": {"cell": {"a": 5.821}, "sites": [["Mg", "4a", 0, 0, 0], ["Co", "4c", 0.25, 0.25, 0.25], ["Ru", "4d", 0.75, 0.75, 0.75], ["Si", "4b", 0.5, 0.5, 0.5]], "relaxed_in": "r²SCAN", "starting_structure": "a calculated one from the Open Quantum Materials Database"}, "values": {"magnetic_order": "antiferromagnetic", "kind_of_order_is_decided_in_this_method": true, "net_moment_μB_per_formula_unit": 0.0, "site_moments_μB": {"Co": [0.7, -0.7]}, "list_of_orders": [{"order": "the ground state's order (spins opposed in half of the Co–Co pairs at 4.11 Å)", "energy_meV_per_magnetic_atom": -7.5}, {"order": "no moments", "energy_meV_per_magnetic_atom": 0}]}, "ground_state": {"method": "r²SCAN", "program": "dft", "energy_above_hull_meV_per_atom": 92}, "notes_on_the_results": {"notes": ["By their coarse meshes of k-points, the list's energies can be several meV off.", "Spins are opposed in half of the Co–Co pairs at 4.12 Å and in all at 5.82 Å. The spins form alternating (111) layers, 3.4 Å apart. Only some starts reach its moments, and DFT often gives such a metal moments that the real one lacks, so this one's may not be real.", "This is the lowest state found from six collinear starts. The list's distances and energies, per Co, are from rougher runs with fewer k-points, on the structure relaxed from parallel spins. With the two compared states relaxed and with the full k-points, this state lies 11.0 meV per Co below the state without moments."]}}